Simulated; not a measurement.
{"formula": "BaPd3Sb", "space_group": "Imma", "property": "electric field gradients and quadrupole couplings", "method": {"name": "r²SCAN", "program": "our DFT code", "known_error": "In our tests on 74 crystals, 83 quadrupole couplings of various elements lay typically 10% from the measured ones, and within 25% four times in five, though small ones can be far off."}, "notes": ["The gradients are for atoms at rest. Vzz is the tensor's principal value of largest size. A coupling is the size of eQVzz/h, for the isotope's tabulated quadrupole moment Q (Stone, IAEA, INDC(NDS)-0833, 2021). A site's number counts its element's sites in the structure's order.", "Spin–orbit coupling is left out, which can move the gradients at and beside Sb. In our tests it moved some heavy elements' by next to nothing, and Bi's in Bi₂Se₃ by over half."], "caution": "Some of these results are doubtful; see the notes after them.", "structure": {"cell": {"a": 5.774, "b": 9.591, "c": 8.685}, "sites": [["Ba", "4e", 0, 0.25, 0.46], ["Pd", "4e", 0, 0.25, 0.8654], ["Pd", "8g", 0.25, 0.5268, 0.25], ["Sb", "4a", 0, 0, 0]], "relaxed_in": "r²SCAN", "starting_structure": "a calculated one from the Open Quantum Materials Database"}, "values": {"sites": {"Ba": {"Vzz_1e21_V_per_m2": 5.29, "asymmetry": 0.38, "isotope": "137Ba", "quadrupole_coupling_size_MHz": 30.2, "highest_NQR_line_MHz": 15.5}, "Pd1": {"Vzz_1e21_V_per_m2": -8.35, "asymmetry": 0.23, "isotope": "105Pd", "quadrupole_coupling_size_MHz": 133, "highest_NQR_line_MHz": 39.6}, "Pd2": {"Vzz_1e21_V_per_m2": -6.37, "asymmetry": 0.13, "isotope": "105Pd", "quadrupole_coupling_size_MHz": 102, "highest_NQR_line_MHz": 30.4}, "Sb": {"Vzz_1e21_V_per_m2": 10.8, "asymmetry": 0.23, "Vzz_axis": "at 77° to its shortest bond (to Pd)", "isotope": "121Sb", "quadrupole_coupling_size_MHz": 141, "highest_NQR_line_MHz": 42.0}}}, "ground_state": {"method": "r²SCAN", "program": "our DFT code", "energy_above_hull_meV_per_atom": 41, "magnetic_order": "none"}, "notes_on_the_results": {"notes": ["By Löwdin's projections, Sb's p orbital along the axis of Vzz holds 1.16 electrons, and the two across it 1.22 each on average. These counts move charge from anions to cations, so they compare only between sites with like neighbours, and to about 0.03 electron. In our tests an imbalance of under 0.2 electron followed the gradient poorly.", "The gradient at Pd1 and Pd2 is what is left of large parts that cancel. In our repeats of gradients over 0.3 × 10²¹ V/m² that passed our other checks, our DFT code's and VASP's sizes differed by over a quarter at 3 of 36 sites of Pd and 12 of 55 of Pt.", "At Ba, Pd1 and Pd2, a coarser mesh of k-points may change the gradient by up to a quarter, or by 0.04 × 10²¹ V/m² where it is small.", "The remaining notes are on the crystal's structure and ground state.", "The crystal lies 41 meV per atom above another structure of this formula, one built by analogy with a form of BaPd₃P, in space group I4_1md."]}, "run_times": {"this_property": ["Our DFT code, r²SCAN single point with electric field gradients, 2 runs (10 atoms): 16 s (768 k-points) and 30 s (2,048 k-points) on 16 vCPUs (AMD EPYC).", "Our DFT code, r²SCAN single point (10 atoms, 360 k-points): 38 s on 4 vCPUs (AMD EPYC).", "Together these used 15 vCPU-minutes."]}}